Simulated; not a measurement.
{"formula": "PuSe2I2", "space_group": "P-1", "property": "Bader charges", "method": {"name": "r²SCAN+rVV10, with Bader's analysis of the density", "program": "our DFT code", "known_error": "In our tests on over 100 crystals, our DFT code's and VASP's mean charges of an element differed by 0.01 e in the median, and by about 0.3 e at most, in perchlorates, where our DFT code's match a calculation with all the electrons."}, "notes": ["A Bader charge is not an oxidation state: in a salt it's usually smaller, and in an alloy it also counts how the atoms share the space.", "Our own script averages the atoms' charges, and gives any maximum of the density on a bond between two like atoms of a non-metal or metalloid to those atoms.", "The values leave out spin–orbit coupling.", "The remaining notes are on the crystal's structure and ground state.", "A partly filled 5f shell has several states in r²SCAN, and a calculation can end in one that is up to 0.1 eV per atom above the lowest, with another gap and another ranking of the magnetic orders.", "r²SCAN puts the filled 5f levels of plutonium too high and the empty ones too low, so the real gap may be much wider than r²SCAN's, as it was by 1.5 to 2 eV in our tests of three dioxides.", "r²SCAN+rVV10 can choose the wrong magnetic order, or give one to a crystal that really has none."], "caution": "The crystal's structure or ground state is in some doubt; see the notes after the results.", "structure": {"cell": {"a": 7.63, "b": 7.654, "c": 7.866, "alpha": 86.72, "beta": 64.16, "gamma": 59.87}, "sites": [["Pu", "2i", 0.1483, 0.1409, 0.4975], ["Se", "2i", 0.1666, 0.9371, 0.1832], ["Se", "2i", 0.1873, 0.7671, 0.6314], ["I", "2i", 0.2833, 0.424, 0.2447], ["I", "2i", 0.3316, 0.2013, 0.7574]], "relaxed_in": "r²SCAN+rVV10", "starting_structure": "a calculated one from the Open Quantum Materials Database"}, "values": {"mean_charges_e": {"Pu": 1.77, "Se": -0.37, "I": -0.52}, "mean_basin_volumes_Å3": {"Pu": 20.1, "Se": 31.6, "I": 45.5}}, "ground_state": {"method": "r²SCAN+rVV10", "program": "our DFT code", "energy_above_hull_meV_per_atom": 14, "magnetic_order": "antiferromagnetic"}, "notes_on_the_results": {"notes": ["The remaining notes are on the crystal's structure and ground state.", "The ground state's moments on plutonium are the spins alone, without the orbital moments that spin–orbit coupling brings. The real moments on plutonium, and their order, may be quite different, or they may vanish.", "The ground state's band edges weren't searched for again with spin–orbit coupling, so its gap with that may be too wide."]}, "run_times": {"this_property": ["Our DFT code, r²SCAN+rVV10 single point with Bader charges (20 atoms, 72 k-points, spin-polarised): 4.6 min on 16 vCPUs (Intel Xeon)."]}}